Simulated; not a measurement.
{"material": "amorphous In₄₄Sn₂₈Al₂₁Ga₇ oxide", "family": "amorphous oxide semiconductors", "design": {"base": "In", "second": "Al", "second_percent": 21, "third": "Ga", "third_percent": 7, "fourth": "Sn", "fourth_percent": 28}, "nominal_atomic_percent": {"Al": 7.95, "Ga": 2.65, "In": 16.67, "O": 62.12, "Sn": 10.61}, "method": "One cell of this glass, which learned potentials quenched from the melt and DFT then relaxed. One cell's values scatter about the glass's. Springs kept the hot anions from pairing. So fast a quench leaves more disorder than a real glass has, and the composition may really crystallise or unmix. VASP then calculated the cells in r²SCAN+rVV10 at one k-point, without spin. A cell counts as relaxed if no force is over 0.15 eV/Å. A learned potential proposes how the ions follow a strain or a field, and directions in which it slides are pinned. That can leave one cell's modulus a fifth too high. The moduli are Voigt's averages, an upper bound. Neighbours are counted within 1.32 times the cation's usual distance to its three nearest anions, and their means are over the cations. The mean bond length averages each kind of bond's median. The formation energy is from the elements' crystals and molecules, whose runs had their own cutoff and k-meshes, with no correction. The electrons' responses are plain r²SCAN's. ε∞ is from our DFT code, by perturbation theory on a 3×3×3 mesh, with the cells as VASP had relaxed them. The ions' part of κ is VASP's, with Born charges from a finite field at one k-point. The spectrum is VASP's, of independent electrons on a 3×3×3 mesh, with the empty bands raised by HSE06's shift. Tauc's line is fitted where α is 30,000 to 200,000 per cm, and no gap is given where it ends well below the cells' lowest transitions. The index is at 633 nm, from our DFT code's ε∞, with that spectrum's dispersion.", "check_against_measurements": {"summary": "Against measurements on dense films and bulk glasses of oxides and oxynitrides, this method's mean error, and its root-mean-square error in a change, were: density 1% low and 5% (45 cases); Young's modulus 18% low and 21% (29 cases); index 1% high and 3% (34 cases); dielectric constant κ 3% low and 37% (76 cases); Tauc gap 13% low and 23% (31 cases, and 1 with no value). Over amorphous materials of all sorts, they were 1% high and 2% for 50 bond lengths, and 1% high and 13% for 53 coordination numbers. No formation energy or thermal conductivity was compared. Those cases had ε∞ from VASP's finite field at one k-point, so the index and κ with our DFT code's ε∞ haven't been compared with measurements.", "properties": {"density": {"bar": "met", "least_change_taken_as_resolved": "12%"}, "Young's modulus": {"bar": "missed, with an error in a change of 21% (23% among films), against a bar of 11% and 64% for predicting no change", "least_change_taken_as_resolved": "26%"}, "refractive index": {"bar": "missed, with an error in a change of 4.1% among films, against a bar of 3.5% and 19% for predicting no change", "least_change_taken_as_resolved": "7%"}, "dielectric constant κ": {"bar": "missed, with an error in a change of 37% (45% among films), against a bar of 15% and 90% for predicting no change", "least_change_taken_as_resolved": "57%"}, "mean bond length": {"bar": "missed, with an error in a change of 2.7% among films, against a bar of 2% and 22% for predicting no change", "least_change_taken_as_resolved": "4%"}, "mean coordination number": {"bar": "missed, with an error in a change of 13% (15% among films), against a bar of 10% and 69% for predicting no change", "least_change_taken_as_resolved": "17%"}}}, "atoms_in_the_cell": {"Al": 8, "Ga": 3, "In": 17, "O": 64, "Sn": 11}, "density_g_per_cm3": 6.158, "youngs_modulus_gpa": 134.91, "mean_coordination": 5.538, "mean_bond_length_angstrom": 2.064, "formation_energy_ev_per_atom": -2.086, "static_dielectric_constant": 13.097, "refractive_index": 2.052, "bulk_modulus_gpa": 123.196, "shear_modulus_gpa": 51.2, "electronic_dielectric_constant": 4.039, "hse06_gap_between_levels_at_gamma_ev": 2.68, "failures": [], "structure_from_the_learned_potential": {"cubic_cell_side_angstrom": 10.841, "positions_angstrom": {"Al": [[3.248, 5.148, 8.873], [10.684, 6.552, 3.524], [8.364, 4.608, 8.12], [7.934, 5.638, 1.94], [7.63, 2.911, 3.064], [7.769, 7.928, 4.082], [3.617, 3.962, 1.443], [8.045, 5.163, 5.288]], "Ga": [[0.24, 4.21, 5.219], [5.444, 1.517, 0.889], [4.548, 7.6, 9.029]], "In": [[0.21, 8.405, 0.482], [6.628, 2.26, 6.451], [6.229, 10.779, 8.888], [6.018, 4.757, 10.655], [9.325, 10.768, 8.259], [3.328, 3.777, 6.236], [1.744, 9.249, 8.479], [5.778, 7.908, 1.52], [5.104, 4.671, 3.846], [2.121, 8.9, 3.406], [8.307, 7.599, 9.937], [10.836, 6.183, 8.26], [10.323, 1.121, 3.217], [2.747, 6.63, 1.074], [0.741, 0.705, 10.814], [8.64, 2.636, 10.772], [10.418, 8.714, 5.787]], "O": [[2.287, 8.087, 10.405], [2.593, 2.158, 5.156], [4.616, 0.227, 4.494], [3.631, 5.537, 4.948], [2.276, 10.495, 6.765], [4.712, 3.185, 0.294], [6.324, 7.221, 8.681], [8.913, 8.853, 7.231], [6.403, 9.907, 1.879], [9.39, 2.941, 2.745], [9.017, 8.587, 0.998], [2.477, 10.799, 9.716], [5.212, 3.417, 5.538], [1.189, 2.14, 2.329], [10.451, 10.711, 6.411], [1.555, 5.05, 9.19], [4.991, 8.746, 10.553], [1.684, 2.228, 7.71], [9.665, 5.715, 2.216], [1.493, 4.976, 6.39], [6.067, 9.572, 7.109], [7.509, 1.776, 4.629], [10.835, 9.823, 9.535], [7.131, 6.444, 0.427], [7.061, 6.96, 2.834], [10.139, 1.668, 9.304], [0.969, 7.718, 7.237], [6.314, 1.801, 2.501], [4.79, 0.719, 10.135], [0.861, 4.935, 3.604], [4.588, 5.48, 1.889], [9.744, 5.488, 5.126], [10.692, 2.408, 5.178], [10.274, 6.954, 10.067], [7.673, 4.117, 6.616], [4.228, 5.944, 10.127], [7.885, 9.719, 9.719], [6.895, 9.266, 4.682], [9.514, 7.951, 4.043], [7.497, 3.915, 9.448], [3.708, 8.36, 2.027], [3.909, 3.611, 8.329], [3.854, 3.132, 2.938], [2.055, 4.681, 1.131], [7.208, 1.144, 0.103], [3.457, 8.496, 5.168], [7.296, 6.778, 5.446], [1.492, 10.002, 1.341], [7.606, 1.131, 7.867], [7.449, 3.977, 1.377], [7.268, 4.535, 3.809], [8.617, 10.753, 3.043], [1.413, 0.016, 4.023], [1.013, 7.385, 2.196], [9.803, 0.853, 0.983], [8.596, 6.37, 8.03], [4.693, 0.993, 7.454], [2.022, 2.388, 10.325], [3.864, 0.566, 1.683], [3.591, 6.372, 7.663], [10.082, 4.213, 8.027], [10.389, 3.756, 0.092], [3.776, 8.955, 8.066], [1.041, 7.513, 4.697]], "Sn": [[7.202, 7.913, 7.058], [0.582, 3.268, 9.173], [3.395, 1.686, 8.931], [0.217, 4.011, 1.955], [2.965, 1.385, 3.342], [4.217, 10.055, 6.31], [2.533, 6.838, 5.977], [6.619, 0.138, 3.733], [3.381, 9.797, 0.439], [1.131, 1.116, 6.058], [8.218, 10.399, 1.008]]}}, "structure_relaxed_by_dft": {"cubic_cell_side_angstrom": 10.827, "positions_angstrom": {"Al": [[3.251, 5.138, 8.864], [10.664, 6.549, 3.519], [8.357, 4.596, 8.105], [7.909, 5.623, 1.966], [7.625, 2.913, 3.063], [7.738, 7.926, 4.091], [3.61, 3.953, 1.432], [8.035, 5.16, 5.283]], "Ga": [[0.242, 4.204, 5.213], [5.439, 1.519, 0.884], [4.538, 7.589, 9.02]], "In": [[0.212, 8.396, 0.477], [6.61, 2.254, 6.448], [6.223, 10.751, 8.884], [6.013, 4.76, 10.639], [9.313, 10.754, 8.253], [3.329, 3.785, 6.224], [1.736, 9.245, 8.464], [5.768, 7.897, 1.517], [5.104, 4.675, 3.834], [2.12, 8.889, 3.393], [8.304, 7.571, 9.946], [0.005, 6.18, 8.239], [10.306, 1.112, 3.214], [2.742, 6.625, 1.063], [0.741, 0.708, 10.81], [8.628, 2.632, 10.767], [10.41, 8.707, 5.774]], "O": [[2.297, 8.082, 10.382], [2.58, 2.175, 5.142], [4.602, 0.233, 4.48], [3.637, 5.553, 4.931], [2.285, 10.493, 6.756], [4.706, 3.185, 0.278], [6.314, 7.169, 8.689], [8.904, 8.843, 7.213], [6.384, 9.899, 1.867], [9.384, 2.933, 2.738], [9.006, 8.563, 1.008], [2.467, 10.791, 9.697], [5.21, 3.418, 5.52], [1.186, 2.13, 2.313], [10.446, 10.697, 6.416], [1.559, 5.047, 9.181], [4.999, 8.743, 10.531], [1.686, 2.228, 7.701], [9.645, 5.708, 2.224], [1.489, 4.984, 6.388], [6.059, 9.529, 7.118], [7.502, 1.778, 4.624], [10.815, 9.803, 9.53], [7.119, 6.435, 0.446], [7.032, 6.95, 2.848], [10.127, 1.665, 9.294], [0.97, 7.718, 7.22], [6.311, 1.805, 2.499], [4.775, 0.705, 10.123], [0.864, 4.936, 3.599], [4.588, 5.47, 1.877], [9.732, 5.495, 5.122], [10.671, 2.397, 5.166], [10.273, 6.929, 10.057], [7.663, 4.108, 6.602], [4.216, 5.938, 10.123], [7.877, 9.689, 9.709], [6.851, 9.26, 4.677], [9.485, 7.94, 4.044], [7.488, 3.913, 9.436], [3.709, 8.351, 2.022], [3.924, 3.606, 8.318], [3.85, 3.127, 2.927], [2.05, 4.679, 1.131], [7.196, 1.137, 0.093], [3.45, 8.496, 5.157], [7.274, 6.768, 5.447], [1.496, 9.992, 1.349], [7.597, 1.125, 7.86], [7.435, 3.967, 1.375], [7.273, 4.544, 3.793], [8.599, 10.73, 3.037], [1.403, 0.015, 4.027], [1.008, 7.371, 2.187], [9.783, 0.844, 0.981], [8.593, 6.36, 8.015], [4.692, 0.992, 7.437], [2.031, 2.395, 10.319], [3.861, 0.568, 1.686], [3.591, 6.354, 7.647], [10.073, 4.205, 8.011], [10.376, 3.758, 0.092], [3.761, 8.935, 8.042], [1.036, 7.504, 4.68]], "Sn": [[7.203, 7.88, 7.079], [0.582, 3.268, 9.168], [3.394, 1.687, 8.917], [0.221, 4.009, 1.952], [2.956, 1.387, 3.337], [4.223, 10.041, 6.298], [2.532, 6.839, 5.965], [6.606, 0.143, 3.722], [3.391, 9.798, 0.431], [1.133, 1.117, 6.05], [8.205, 10.375, 1.002]]}}, "run_times": ["r²SCAN response to a field in our DFT code, 4 runs (98 to 103 atoms): 27 to 35 s each on one H100."]}